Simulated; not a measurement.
{"formula": "C18H8CuF4N2O4", "space_group": "P-1", "property": "electric field gradients and quadrupole couplings", "method": {"name": "r²SCAN+rVV10", "program": "dft", "known_error": "In our tests on 74 crystals, none a known magnet or with a U, 83 quadrupole couplings lay typically 10% from the measured ones, but small ones can be far off, and in four salts with nearly degenerate d orbitals Fe's Mössbauer splittings were mostly 1.6 to 3 times too large."}, "notes": ["The gradients are for atoms at rest. Vzz is the tensor's principal value of largest size. A coupling is the size of eQVzz/h, for the isotope's tabulated quadrupole moment Q (Stone, IAEA, INDC(NDS)-0833, 2021). A site's number counts its element's sites in the structure's order.", "The gradients are those of the magnetic state, whose order, uneven filling of the orbitals or slight distortion can give a site a gradient or an asymmetry that the structure's symmetry forbids. Where it makes a site's atoms differ, the largest is given. An NQR line leaves out the hyperfine field of that order, which would split it.", "Our tests had no ²H, and no ¹⁴N in a molecule. Where water or a CH₃, NH₃ or NH₄ group turns, a measured coupling is an average, and can be far smaller.", "The remaining notes are on the crystal's structure and ground state.", "Without a U, the gap in r²SCAN+rVV10 of a compound with moments on an open d shell can be several times too narrow.", "r²SCAN+rVV10 can choose the wrong magnetic order, or give one to a crystal that really has none."], "caution": "Some of these results are doubtful; see the notes after them.", "values": {"sites": {"N1": {"Vzz_1e21_V_per_m2": -5.36, "asymmetry": 0.06, "isotope": "14N", "quadrupole_coupling_size_MHz": 2.65, "highest_NQR_line_MHz": 2.03}, "N2": {"Vzz_1e21_V_per_m2": -5.6, "asymmetry": 0.02, "isotope": "14N", "quadrupole_coupling_size_MHz": 2.77, "highest_NQR_line_MHz": 2.09}, "H1": {"Vzz_1e21_V_per_m2": 2.81, "asymmetry": 0.08, "isotope": "2H", "quadrupole_coupling_size_MHz": 0.194, "highest_NQR_line_MHz": 0.149}, "H2": {"Vzz_1e21_V_per_m2": 2.84, "asymmetry": 0.07, "isotope": "2H", "quadrupole_coupling_size_MHz": 0.197, "highest_NQR_line_MHz": 0.151}, "H3": {"Vzz_1e21_V_per_m2": 2.96, "asymmetry": 0.06, "isotope": "2H", "quadrupole_coupling_size_MHz": 0.204, "highest_NQR_line_MHz": 0.156}, "H4": {"Vzz_1e21_V_per_m2": 2.82, "asymmetry": 0.05, "isotope": "2H", "quadrupole_coupling_size_MHz": 0.195, "highest_NQR_line_MHz": 0.148}, "H5": {"Vzz_1e21_V_per_m2": 2.8, "asymmetry": 0.06, "isotope": "2H", "quadrupole_coupling_size_MHz": 0.193, "highest_NQR_line_MHz": 0.148}, "H6": {"Vzz_1e21_V_per_m2": 2.81, "asymmetry": 0.09, "isotope": "2H", "quadrupole_coupling_size_MHz": 0.194, "highest_NQR_line_MHz": 0.15}, "H7": {"Vzz_1e21_V_per_m2": 2.76, "asymmetry": 0.08, "isotope": "2H", "quadrupole_coupling_size_MHz": 0.191, "highest_NQR_line_MHz": 0.147}, "H8": {"Vzz_1e21_V_per_m2": 2.85, "asymmetry": 0.03, "isotope": "2H", "quadrupole_coupling_size_MHz": 0.197, "highest_NQR_line_MHz": 0.149}, "Cu": {"Vzz_1e21_V_per_m2": -8.17, "asymmetry": 0.14, "Vzz_axis": "at 89° to its shortest bond (to O)", "isotope": "63Cu", "quadrupole_coupling_size_MHz": 43.4, "highest_NQR_line_MHz": 21.8}, "C1": {"Vzz_1e21_V_per_m2": 3.21, "asymmetry": 0.88}, "C2": {"Vzz_1e21_V_per_m2": 2.94, "asymmetry": 0.14}, "C3": {"Vzz_1e21_V_per_m2": 3.11, "asymmetry": 0.9}, "C4": {"Vzz_1e21_V_per_m2": -2.31, "asymmetry": 0.86}, "C5": {"Vzz_1e21_V_per_m2": -2.42, "asymmetry": 0.99}, "C6": {"Vzz_1e21_V_per_m2": 4.29, "asymmetry": 0.09}, "C7": {"Vzz_1e21_V_per_m2": 3.05, "asymmetry": 0.06}, "C8": {"Vzz_1e21_V_per_m2": 3.39, "asymmetry": 0.27}, "C9": {"Vzz_1e21_V_per_m2": 2.98, "asymmetry": 0.37}, "C10": {"Vzz_1e21_V_per_m2": 4.19, "asymmetry": 0.69}, "C11": {"Vzz_1e21_V_per_m2": 3.31, "asymmetry": 0.26}, "C12": {"Vzz_1e21_V_per_m2": 3.9, "asymmetry": 0.05}, "C13": {"Vzz_1e21_V_per_m2": 3.07, "asymmetry": 0.33}, "C14": {"Vzz_1e21_V_per_m2": 4.43, "asymmetry": 0.34}, "C15": {"Vzz_1e21_V_per_m2": 1.4, "asymmetry": 0.14}, "C16": {"Vzz_1e21_V_per_m2": 1.06, "asymmetry": 0.23}, "C17": {"Vzz_1e21_V_per_m2": 4.06, "asymmetry": 0.71}, "C18": {"Vzz_1e21_V_per_m2": 3.65, "asymmetry": 0.96}, "O1": {"Vzz_1e21_V_per_m2": 10.8, "asymmetry": 0.8, "isotope": "17O", "quadrupole_coupling_size_MHz": 6.69, "highest_NQR_line_MHz": 1.83}, "O2": {"Vzz_1e21_V_per_m2": 9.98, "asymmetry": 0.56, "isotope": "17O", "quadrupole_coupling_size_MHz": 6.18, "highest_NQR_line_MHz": 1.76}, "O3": {"Vzz_1e21_V_per_m2": -14.2, "asymmetry": 0.16, "isotope": "17O", "quadrupole_coupling_size_MHz": 8.76, "highest_NQR_line_MHz": 2.61}, "O4": {"Vzz_1e21_V_per_m2": -13.7, "asymmetry": 0.23, "isotope": "17O", "quadrupole_coupling_size_MHz": 8.45, "highest_NQR_line_MHz": 2.51}, "F1": {"Vzz_1e21_V_per_m2": 28.1, "asymmetry": 0.14}, "F2": {"Vzz_1e21_V_per_m2": 28.9, "asymmetry": 0.12}, "F3": {"Vzz_1e21_V_per_m2": 28.2, "asymmetry": 0.17}, "F4": {"Vzz_1e21_V_per_m2": 28.5, "asymmetry": 0.17}}}, "structure": {"cell": {"a": 8.202, "b": 9.501, "c": 10.8, "alpha": 75.43, "beta": 68.75, "gamma": 75.1}, "sites": [["N", "2i", 0.0729, 0.2607, 0.0313], ["N", "2i", 0.1062, 0.3279, 0.7762], ["H", "2i", 0.0363, 0.8638, 0.7846], ["H", "2i", 0.035, 0.2959, 0.6231], ["H", "2i", 0.0969, 0.242, 0.3371], ["H", "2i", 0.2039, 0.4828, 0.4483], ["H", "2i", 0.2999, 0.424, 0.204], ["H", "2i", 0.3503, 0.4981, 0.9595], ["H", "2i", 0.3619, 0.5629, 0.7587], ["H", "2i", 0.3676, 0.6181, 0.5195], ["Cu", "2i", 0.0291, 0.8114, 0.0756], ["C", "2i", 0.0471, 0.2185, 0.1633], ["C", "2i", 0.1249, 0.2761, 0.2295], ["C", "2i", 0.1093, 0.3577, 0.6478], ["C", "2i", 0.179, 0.3606, 0.9593], ["C", "2i", 0.1957, 0.4, 0.8156], ["C", "2i", 0.2363, 0.3767, 0.1564], ["C", "2i", 0.2025, 0.4611, 0.5521], ["C", "2i", 0.2649, 0.4192, 0.0186], ["C", "2i", 0.2649, 0.7848, 0.2273], ["C", "2i", 0.2534, 0.9188, 0.4057], ["C", "2i", 0.2924, 0.5052, 0.725], ["C", "2i", 0.2945, 0.5361, 0.5921], ["C", "2i", 0.3152, 0.8681, 0.8628], ["C", "2i", 0.3054, 0.0209, 0.4485], ["C", "2i", 0.3405, 0.8787, 0.2805], ["C", "2i", 0.4568, 0.9514, 0.7644], ["C", "2i", 0.4456, 0.0885, 0.361], ["C", "2i", 0.4882, 0.9416, 0.2006], ["O", "2i", 0.1376, 0.864, 0.185], ["O", "2i", 0.1661, 0.9451, 0.9213], ["O", "2i", 0.3251, 0.6521, 0.2305], ["O", "2i", 0.3513, 0.7319, 0.883], ["F", "2i", 0.1119, 0.8594, 0.4893], ["F", "2i", 0.2191, 0.0544, 0.5718], ["F", "2i", 0.4246, 0.0978, 0.9203], ["F", "2i", 0.5131, 0.8065, 0.5989]], "relaxed_in": "r²SCAN+rVV10", "starting_structure": "a measured one from the Crystallography Open Database"}, "ground_state": {"method": "r²SCAN+rVV10", "program": "dft", "energy_above_hull_meV_per_atom": 303, "magnetic_order": "ferromagnetic", "kind_of_order_is_decided_in_this_method": false}, "notes_on_the_results": {"notes": ["By Löwdin's projections, Cu's d orbitals hold 9.30 electrons, and dxy + dx²−y² − (dxz + dyz)/2 − dz² is −0.57, with z along the axis of Vzz. These counts move charge from anions to cations, so they compare only between sites with like neighbours, and to about 0.03 electron. A positive imbalance makes Vzz more positive, but uneven p orbitals, which aren't counted, often outweigh it.", "Where the asymmetry is near 1, Vzz's sign and axis say little.", "The remaining notes are on the crystal's structure and ground state.", "Its volume ends 6% smaller than in the measured structure from which it began. The calculation leaves out thermal and zero-point expansion.", "The magnetic order is undecided, since the lowest states are too close to rank with confidence.", "The gap depends on the order: in r²SCAN+rVV10 and on the same k-points, another state, with opposed spins and no net moment, has a gap that is 0.07 eV wider."]}, "run_times": {"this_property": ["r²SCAN+rVV10 single point with electric field gradients (74 atoms, 96 k-points, spin-polarised): 3.0 min on 16 vCPUs (AMD EPYC).", "r²SCAN+rVV10 single point (74 atoms, 96 k-points, spin-polarised): 4.7 min on 16 vCPUs (AMD EPYC).", "Together these used 2.1 vCPU-hours."]}}